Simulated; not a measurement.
{"formula": "FeCl3F4", "space_group": "P-1", "property": "relaxed structure and formation energy", "method": {"name": "r²SCAN+U+rVV10 (U = 2.5 eV on Fe)", "program": "dft", "known_error": "On oxides and halides with a U in our tests, it missed measured formation enthalpies by 0.03 eV per atom and volumes by 2% on average; but in 131 F-rich crystals, r²SCAN+rVV10, mostly without a U, made every volume smaller than the measured one, by 6% on average. Its competing phases and elements may have used any of our builds. Put on one zero, their energies agreed within 0.13 meV per atom in nine of ten, but about one magnetic run in fifty ended in another state."}, "notes": ["DFT took every step of the relaxation. No distortion of lower symmetry was looked for, except any that an order of spins or orbitals brings, so the crystal may be unstable against one.", "The hull is built from a list of measured and predicted phases of these elements, in the same method. Most of those were relaxed by a learned potential and then loosely by DFT, which in a few left the potential's cell as it was.", "The energies of the metals with a U, and of O₂, F₂ and Cl₂, each have a shift that is fitted to measured formation enthalpies.", "In our tests on fluorides of Cr and Co, the method favoured the metal's higher valence by about 0.2 eV per metal atom, which bears on the energy above the hull.", "The states at the Fermi level are averaged over about 0.1 eV.", "A label such as Cl1 counts that element's sites, in the structure's order.", "The formation energy is relative to Fe's fitted energy, Cl₂'s fitted energy and F₂'s fitted energy.", "Our list of phases has no other structure of this formula, so none was compared.", "r²SCAN+U+rVV10 can choose the wrong magnetic order, or give one to a crystal that really has none."], "caution": "Some of these results are doubtful; see the notes after them.", "structure": {"cell": {"a": 3.893, "b": 8.891, "c": 9.558, "alpha": 63.16, "beta": 93.31, "gamma": 89.16}, "sites": [["Fe", "2i", -0.0325, 0.013, 0.3275], ["Cl", "2i", 0.3313, 0.41, 0.0376], ["Cl", "2i", 0.3081, 0.6222, 0.3058], ["Cl", "2i", 0.4139, 0.5911, 0.6277], ["F", "2i", 0.0703, 0.796, 0.8684], ["F", "2i", 0.0161, 0.8459, 0.5564], ["F", "2i", -0.0412, 0.8439, 0.2634], ["F", "2i", 0.5307, 0.9863, 0.6638]], "relaxed_in": "r²SCAN+U+rVV10 (U = 2.5 eV on Fe)", "before_relaxation": {"source": "a calculated one from the Alexandria database", "space_group": "P-1", "cell": {"a": 3.946, "b": 9.262, "c": 10.436, "alpha": 64.09, "beta": 88.89, "gamma": 85.06}, "sites": [["Fe", "2i", 0.0036, 0.0244, 0.3384], ["Cl", "2i", 0.3432, 0.4142, 0.0493], ["Cl", "2i", 0.3555, 0.6415, 0.3195], ["Cl", "2i", 0.3803, 0.5722, 0.6279], ["F", "2i", 0.0294, 0.7841, 0.835], ["F", "2i", 0.0289, 0.8508, 0.5426], ["F", "2i", 0.0373, 0.8669, 0.266], ["F", "2i", 0.4966, 0.9762, 0.6571]]}}, "values": {"formation_energy_eV_per_atom": -1.369, "energy_above_hull_meV_per_atom": 74, "band_gap_eV": 0.0, "states_at_fermi_level_per_eV_per_atom": 0.27, "unenhanced_sommerfeld_coefficient_mJ_per_K2_per_mol_of_atoms": 0.63, "density_g_per_cm3": 2.69, "volume_Å3_per_atom": 18.4, "magnetic_order": "antiferromagnetic", "kind_of_order_is_decided_in_this_method": true, "net_moment_μB_per_formula_unit": 0.0, "dimensions_of_bonding": 1, "is_polar": false, "nearest_neighbours_Å": {"Fe–F": 1.86, "Cl–Cl": 1.98}, "neighbours": {"Fe": "6 F at 1.86 to 2.01 Å [FeF₆ octahedron, angles 75 to 100°]", "Cl1 and Cl2": "1 Cl at 1.98 to 1.99 Å and 1 F at 2.24 to 2.32 Å (Cl–Cl–F 172 to 178°)", "Cl3": "1 Cl at 1.99 Å", "F1 and F3": "1 Fe at 1.86 to 1.87 Å and 1 Cl at 2.24 to 2.32 Å (Fe–F–Cl 126 to 135°)", "F2": "2 Fe at 2.01 Å (105° apart)", "F4": "2 Fe at 1.95 Å (175° apart)"}, "shortest_distances_of_other_pairs_Å": {"Fe–Fe": 3.19}, "lowest_mixture_of_other_formulas": [{"formula": "(ClF)(Cl2)", "space_group": "Cmc2_1", "share_of_atoms": 0.5, "formation_energy_eV_per_atom": -0.251, "structure_is_from": "OQMD"}, {"formula": "FeF3", "space_group": "R-3c", "share_of_atoms": 0.5, "formation_energy_eV_per_atom": -2.635}], "energy_above_that_mixture_meV_per_atom": 74}, "notes_on_the_results": {"notes": ["The crystal's relaxation moved far from the starting structure.", "Through its 6 F, Fe shares an edge with 1 Fe, and corners with 2 Fe (Fe–F–Fe 175°). That count leaves out Cl.", "The strongest bonds, judged by their lengths, form chains and separate Cl₂ groups, and the shortest contact between those is Cl–F at 2.24 Å.", "Started from a learned potential's guess instead, DFT relaxes the crystal into another form, which isn't clearly lower.", "Occupations of the d shells' natural orbitals, out of 1 for each spin, with U = 2.5 eV on Fe: Fe, majority 0.99 × 4, 0.98 and minority 0.21, 0.20, 0.10, 0.08 × 2.", "The electrons with a U may settle in several states, and this is the lowest that a search found in this cell.", "It has no gap, as the valence and conduction bands overlap, by at least 0.26 eV.", "The crystal comes out as a metal with its U, which suits insulators: a U favours moments, and an order of charges or orbitals that would open a gap can be missed."]}, "run_times": {"relaxation_and_ground_state": ["The learned potential PET-OMat, first guess at the structure, which DFT may not use (16 atoms): 9 s on 4 vCPUs (AMD EPYC).", "r²SCAN+U+rVV10 single point, 60 runs: from 9 s (16 atoms, 24 k-points, spin-polarised) to 33 s (32 atoms, 36 k-points, spin-polarised, light settings) on 16 vCPUs, summing to 18 min.", "r²SCAN+U+rVV10 search for the lowest filling of the orbitals, 2 runs (16 atoms, spin-polarised, light settings): 1.7 min (8 k-points) and 4.4 min (12 k-points) on 4 vCPUs (Intel Xeon).", "r²SCAN+U+rVV10 search for the lowest filling of the orbitals, 2 runs (32 atoms, spin-polarised, light settings): 30 s (6 k-points) and 30 s (8 k-points) on 16 vCPUs (Intel Xeon).", "r²SCAN+U+rVV10 relaxation, 13 runs (spin-polarised): from 15 s (16 atoms, 60 k-points, 2 steps) to 4.7 min (32 atoms, 180 k-points, 7 steps) on 16 vCPUs (Intel Xeon), summing to 33 min.", "r²SCAN+U+rVV10 single point with band energies, 3 runs (32 atoms, 180 k-points, spin-polarised): from 99 s (bands at 15 k-points) to 2.9 min (bands at 245 k-points) on 16 vCPUs (Intel Xeon), summing to 7.1 min.", "Together these used 16 vCPU-hours."]}}